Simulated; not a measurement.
{"material": "amorphous B₀.₅Ti₀.₅O₁.₀₇N₀.₄₆ on SiGe₃", "family": "amorphous insulators on silicon, germanium and other cubic channels", "design": {"channel": "SiGe3", "host": "B", "guest": "Ti", "share": 0.5, "nitrogen": 0.3}, "what": "one cell of amorphous B₀.₅Ti₀.₅O₁.₀₇N₀.₄₆", "formula": "Ti24B24N22O51", "method": "Quenched from the melt with the learned potential PET-MAD, which also gave the vibrations, and relaxed with its cell in r²SCAN (our DFT code). The gap with vibrations is from one snapshot, so its difference from the gap at rest is noisy. A gap is at Γ. It passes over one filled level for every 20 anions, and up to as many empty ones that are spread over fewer than ten atoms. The optical permittivity is from r²SCAN in VASP.", "check_against_measurements": {"summary": "This method failed its check, against internal photoemission from one group on 12 channels and photoemission from seven groups on silicon. Between channels, a change in the insulator's conduction edge over the channel's valence edge was 0.68 eV off (root mean square), where 0.5 was allowed and predicting no change gives 0.70. A change of insulator was 0.69 eV off for electrons, against 0.64, and 0.87 for holes, against 0.92. Without silica, both were about twice as far off as predicting no change. Against internal photoemission, the conduction edges of insulators other than silica lay 0.5 eV too low on silicon, on average, and 0.5 eV too high on germanium. Barriers for holes were 0.7 eV too high on average, and Al₂O₃'s and HfO₂'s on silicon 0.9 to 2.3 eV too high. Nine of the alloy channels weren't compared, SiGe among them. The channel's gap, which the barrier for electrons subtracts, is unchecked, as are the density, the permittivity and the bonds.", "properties": {}}, "caveats": ["By our own rule, a cell is partly crystallised if its cations' strongest Bragg peak is over half a perfect crystal's. Glassy ones have 0.15 to 0.4 of it, and some lie between.", "The hybrid's gaps of these glasses can miss those of real films by about 2 eV either way. Silica's is 9.9 eV against a measured 8.9 (Afanas'ev and Stesmans, 2000)."], "quench_ps": 14.1, "partly_crystallised": false, "density_g_cm3": 2.816, "optical_permittivity_zz": 4.257, "gap_ev": {"r2scan": 2.484, "hse06": 3.46, "dielectric_dependent_pbe0": 4.088, "dielectric_dependent_pbe0_with_vibrations": 4.014}, "cations": {"B": {"anions_around": 2.958, "median_bond_angstrom": 1.401}, "Ti": {"anions_around": 5.292, "median_bond_angstrom": 1.939}}, "largest_force_left_ev_angstrom": 0.043, "structure_from_learned_potential": {"lattice_angstrom": [[11.49, 0.0, 0.0], [0.0, 11.49, 0.0], [0.0, 0.0, 11.49]], "sites_fractional": [["O", 0.0319, 0.6197, 0.3643], ["B", 0.715, 0.0321, 0.5376], ["N", 0.4251, 0.9358, 0.5378], ["O", 0.3245, 0.573, 0.9889], ["B", 0.1342, 0.1177, 0.8376], ["O", 0.9659, 0.473, 0.9737], ["B", 0.0657, 0.9219, 0.3473], ["Ti", 0.5298, 0.4754, 0.6457], ["O", 0.4137, 0.9719, 0.7979], ["B", 0.6071, 0.6506, 0.8145], ["O", 0.0764, 0.038, 0.3111], ["O", 0.9779, 0.8927, 0.4189], ["N", 0.8209, 0.0393, 0.6017], ["Ti", 0.7461, 0.9744, 0.7354], ["O", 0.6239, 0.0286, 0.6225], ["N", 0.5436, 0.7435, 0.0791], ["O", 0.0093, 0.9216, 0.1098], ["O", 0.573, 0.2946, 0.9382], ["Ti", 0.1427, 0.3615, 0.8064], ["Ti", 0.7341, 0.6414, 0.5029], ["O", 0.4327, 0.6141, 0.3892], ["O", 0.0856, 0.2684, 0.1149], ["N", 0.6546, 0.1985, 0.2012], ["N", 0.2184, 0.0787, 0.0764], ["N", 0.7043, 0.6503, 0.8981], ["B", 0.9421, 0.0563, 0.584], ["Ti", 0.4971, 0.8327, 0.9433], ["O", 0.7574, 0.3716, 0.8925], ["B", 0.3322, 0.0618, 0.2838], ["B", 0.2584, 0.8456, 0.2697], ["O", 0.3053, 0.7421, 0.2252], ["Ti", 0.6953, 0.8493, 0.3708], ["N", 0.8059, 0.7176, 0.3746], ["B", 0.9007, 0.5845, 0.6806], ["Ti", 0.0391, 0.4292, 0.1048], ["O", 0.5106, 0.3319, 0.2676], ["N", 0.6908, 0.3672, 0.3514], ["B", 0.6585, 0.3794, 0.9577], ["O", 0.3706, 0.2864, 0.095], ["Ti", 0.5489, 0.4664, 0.3603], ["O", 0.1743, 0.6912, 0.8195], ["N", 0.1696, 0.5355, 0.1393], ["O", 0.7878, 0.6631, 0.1486], ["Ti", 0.227, 0.2517, 0.046], ["O", 0.9931, 0.7002, 0.1704], ["Ti", 0.4789, 0.7898, 0.4762], ["O", 0.8957, 0.124, 0.1191], ["B", 0.4491, 0.067, 0.8663], ["O", 0.2552, 0.1416, 0.3283], ["B", 0.0957, 0.6167, 0.7748], ["Ti", 0.4976, 0.1925, 0.1293], ["O", 0.7855, 0.9139, 0.2215], ["O", 0.143, 0.5099, 0.7339], ["O", 0.1983, 0.4122, 0.9697], ["N", 0.3163, 0.7628, 0.5373], ["Ti", 0.9855, 0.7387, 0.4838], ["B", 0.9779, 0.2279, 0.4359], ["O", 0.055, 0.0613, 0.9056], ["O", 0.5599, 0.3477, 0.7341], ["O", 0.6221, 0.5209, 0.503], ["N", 0.1763, 0.0966, 0.7226], ["O", 0.9888, 0.1471, 0.5226], ["O", 0.4345, 0.1032, 0.2381], ["B", 0.3098, 0.8848, 0.555], ["Ti", 0.0399, 0.0634, 0.0675], ["O", 0.8802, 0.2922, 0.4189], ["N", 0.1051, 0.7142, 0.5696], ["O", 0.8503, 0.4796, 0.6825], ["Ti", 0.8896, 0.4347, 0.8381], ["Ti", 0.3321, 0.6759, 0.8684], ["O", 0.1906, 0.215, 0.8883], ["B", 0.8064, 0.3832, 0.3938], ["B", 0.1367, 0.1372, 0.3389], ["B", 0.2348, 0.5123, 0.0359], ["N", 0.4974, 0.156, 0.7983], ["O", 0.8368, 0.4984, 0.4134], ["O", 0.8582, 0.8234, 0.9807], ["N", 0.1419, 0.8315, 0.3041], ["O", 0.3478, 0.1508, 0.6049], ["O", 0.3223, 0.9443, 0.2788], ["O", 0.0172, 0.9839, 0.6425], ["B", 0.6276, 0.2935, 0.2758], ["Ti", 0.4756, 0.7083, 0.2256], ["O", 0.3387, 0.8082, 0.9508], ["B", 0.22, 0.6843, 0.5356], ["Ti", 0.8413, 0.7285, 0.8567], ["O", 0.6392, 0.4611, 0.0388], ["N", 0.2272, 0.3081, 0.6778], ["O", 0.6749, 0.0332, 0.0445], ["Ti", 0.8836, 0.8164, 0.132], ["O", 0.62, 0.5933, 0.7101], ["N", 0.966, 0.6219, 0.7846], ["N", 0.4983, 0.7097, 0.8391], ["O", 0.0755, 0.2367, 0.3659], ["N", 0.4178, 0.4379, 0.5073], ["O", 0.3886, 0.5256, 0.7196], ["O", 0.6288, 0.9288, 0.873], ["N", 0.2466, 0.5649, 0.4964], ["B", 0.1354, 0.004, 0.6466], ["B", 0.3633, 0.5437, 0.4578], ["B", 0.254, 0.186, 0.667], ["Ti", 0.4575, 0.0467, 0.6563], ["N", 0.6396, 0.7749, 0.5161], ["O", 0.2075, 0.9447, 0.5758], ["O", 0.9268, 0.4572, 0.207], ["O", 0.9924, 0.3208, 0.796], ["N", 0.5407, 0.821, 0.3195], ["N", 0.4322, 0.06, 0.9945], ["O", 0.5747, 0.573, 0.2318], ["B", 0.5433, 0.2659, 0.8221], ["B", 0.6958, 0.0093, 0.9315], ["O", 0.8744, 0.6627, 0.5927], ["O", 0.7, 0.0076, 0.4238], ["B", 0.3221, 0.0524, 0.0343], ["Ti", 0.8851, 0.5951, 0.2837], ["Ti", 0.2857, 0.4555, 0.6177], ["Ti", 0.657, 0.6191, 0.0707], ["Ti", 0.7591, 0.0746, 0.1708], ["Ti", 0.1301, 0.6692, 0.2444], ["O", 0.7809, 0.0609, 0.865], ["O", 0.8088, 0.8312, 0.7446]]}, "structure_after_r2scan": {"lattice_angstrom": [[11.443, 0.205, 0.395], [0.205, 11.539, 0.276], [0.395, 0.276, 11.332]], "sites_fractional": [["O", 0.0326, 0.6064, 0.3595], ["B", 0.7249, 0.0401, 0.5133], ["N", 0.4212, 0.9407, 0.5405], ["O", 0.3343, 0.57, 0.9846], ["B", 0.1239, 0.1219, 0.8507], ["O", 0.0049, 0.4532, 0.9502], ["B", 0.0525, 0.9243, 0.3387], ["Ti", 0.5342, 0.4815, 0.6534], ["O", 0.4273, 0.9713, 0.7894], ["B", 0.6114, 0.6552, 0.81], ["O", 0.0739, 0.0387, 0.2906], ["O", 0.9626, 0.9058, 0.4185], ["N", 0.8199, 0.0529, 0.5848], ["Ti", 0.736, 0.9935, 0.7269], ["O", 0.6251, 0.0332, 0.5959], ["N", 0.5398, 0.7433, 0.0769], ["O", 0.998, 0.9136, 0.1183], ["O", 0.5808, 0.2849, 0.9381], ["Ti", 0.134, 0.3634, 0.8273], ["Ti", 0.7358, 0.6405, 0.5051], ["O", 0.4413, 0.6279, 0.404], ["O", 0.0953, 0.2639, 0.126], ["N", 0.6373, 0.2002, 0.2103], ["N", 0.2167, 0.0639, 0.0786], ["N", 0.7062, 0.6574, 0.8914], ["B", 0.9425, 0.0668, 0.5876], ["Ti", 0.4913, 0.833, 0.9398], ["O", 0.7636, 0.3759, 0.9077], ["B", 0.334, 0.0399, 0.2821], ["B", 0.2474, 0.831, 0.2786], ["O", 0.2997, 0.7284, 0.2355], ["Ti", 0.6972, 0.8483, 0.3639], ["N", 0.8065, 0.7155, 0.3615], ["B", 0.9076, 0.5911, 0.675], ["Ti", 0.0509, 0.4219, 0.1016], ["O", 0.4995, 0.3456, 0.2971], ["N", 0.6886, 0.3622, 0.3494], ["B", 0.6518, 0.3788, 0.9592], ["O", 0.3837, 0.2578, 0.0984], ["Ti", 0.5504, 0.47, 0.3699], ["O", 0.1711, 0.6897, 0.8229], ["N", 0.173, 0.5274, 0.1373], ["O", 0.7881, 0.655, 0.1353], ["Ti", 0.2377, 0.2363, 0.052], ["O", 0.9941, 0.6934, 0.1616], ["Ti", 0.4781, 0.7944, 0.4805], ["O", 0.8874, 0.1242, 0.1443], ["B", 0.4607, 0.0599, 0.8597], ["O", 0.2554, 0.1248, 0.323], ["B", 0.0937, 0.6201, 0.7799], ["Ti", 0.5104, 0.1594, 0.1134], ["O", 0.7674, 0.9038, 0.2011], ["O", 0.1429, 0.5126, 0.7418], ["O", 0.2243, 0.4007, 0.9765], ["N", 0.3124, 0.7724, 0.5505], ["Ti", 0.9932, 0.7428, 0.4643], ["B", 0.9801, 0.2296, 0.4318], ["O", 0.0444, 0.0656, 0.9246], ["O", 0.5702, 0.3484, 0.7353], ["O", 0.6289, 0.5223, 0.5075], ["N", 0.1685, 0.1047, 0.7319], ["O", 0.9988, 0.1558, 0.5271], ["O", 0.4401, 0.0714, 0.2324], ["B", 0.3043, 0.8943, 0.5628], ["Ti", 0.0358, 0.056, 0.0891], ["O", 0.8783, 0.2888, 0.4168], ["N", 0.0995, 0.7286, 0.5627], ["O", 0.8628, 0.4847, 0.6798], ["Ti", 0.8941, 0.4336, 0.8348], ["Ti", 0.3321, 0.6791, 0.8645], ["O", 0.1811, 0.2132, 0.8999], ["B", 0.8018, 0.3781, 0.3885], ["B", 0.1366, 0.1316, 0.3267], ["B", 0.2487, 0.5027, 0.035], ["N", 0.5152, 0.1512, 0.7941], ["O", 0.8319, 0.4924, 0.4054], ["O", 0.869, 0.8269, 0.9646], ["N", 0.1253, 0.8236, 0.306], ["O", 0.3458, 0.1582, 0.6061], ["O", 0.3148, 0.9234, 0.2902], ["O", 0.0086, 0.9983, 0.6609], ["B", 0.6133, 0.2955, 0.2857], ["Ti", 0.4763, 0.7122, 0.2328], ["O", 0.3323, 0.8074, 0.9502], ["B", 0.2187, 0.6948, 0.543], ["Ti", 0.8378, 0.7425, 0.8424], ["O", 0.6126, 0.4655, 0.028], ["N", 0.2322, 0.3146, 0.6949], ["O", 0.6642, 0.0575, 0.0509], ["Ti", 0.8754, 0.8067, 0.1198], ["O", 0.6295, 0.5935, 0.7096], ["N", 0.9636, 0.629, 0.7793], ["N", 0.5001, 0.7153, 0.8326], ["O", 0.0769, 0.2328, 0.3531], ["N", 0.4249, 0.4475, 0.521], ["O", 0.3905, 0.5338, 0.7314], ["O", 0.6299, 0.9322, 0.8926], ["N", 0.2501, 0.5759, 0.5117], ["B", 0.128, 0.0166, 0.6583], ["B", 0.368, 0.5548, 0.4722], ["B", 0.2508, 0.1927, 0.676], ["Ti", 0.4603, 0.0537, 0.6438], ["N", 0.6404, 0.777, 0.5162], ["O", 0.2008, 0.9577, 0.5819], ["O", 0.9242, 0.455, 0.1917], ["O", 0.9923, 0.3158, 0.7887], ["N", 0.5432, 0.8232, 0.3191], ["N", 0.433, 0.041, 0.9878], ["O", 0.5763, 0.5774, 0.2322], ["B", 0.5549, 0.26, 0.8216], ["B", 0.6896, 0.0188, 0.9386], ["O", 0.8771, 0.6673, 0.5831], ["O", 0.72, 0.0158, 0.396], ["B", 0.3208, 0.0341, 0.0308], ["Ti", 0.8853, 0.5895, 0.2754], ["Ti", 0.2878, 0.4626, 0.6359], ["Ti", 0.6534, 0.6164, 0.0648], ["Ti", 0.7485, 0.0753, 0.1916], ["Ti", 0.1288, 0.6605, 0.2356], ["O", 0.7717, 0.0679, 0.8587], ["O", 0.7946, 0.8474, 0.7291]]}, "run_times": ["r²SCAN and HSE06 on the channel's crystal in our DFT code (8 atoms): 227 s on 16 vCPUs (AMD EPYC).", "melt, quench and vibrations of the glass with PET-MAD, 6 runs (121 atoms): 1,497 to 3,290 s each on 4 vCPUs (AMD EPYC, Intel Xeon).", "r²SCAN relaxation of the glass in our DFT code, 6 runs (121 atoms): 333 to 640 s each on 16 vCPUs (AMD EPYC, Intel Xeon).", "levels of the glass in our DFT code, once with HSE06 and twice with dielectric-dependent PBE0, 6 runs (121 atoms): 340 to 1,457 s each on 16 vCPUs (AMD EPYC, Intel Xeon).", "melt and quench of the insulator on the channel with PET-MAD, 10 runs (248 atoms): 728 to 1,962 s each on 16 vCPUs (AMD EPYC, Intel Xeon).", "r²SCAN relaxation of the stack in our DFT code, 10 runs (248 atoms): 238 to 634 s each on 16 vCPUs (AMD EPYC, Intel Xeon)."]}